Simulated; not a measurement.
{"formula": "KSbO3", "space_group": "Pn-3", "property": "band gap", "method": {"name": "HSE06, without phonons or spin–orbit coupling, but for the values that name the coupling", "program": "dft", "known_error": "In our tests on 31 oxides and halides of Zn, Cd, Ga, In, Ge, Sn or Sb, HSE06's gap was nearly always narrower than the measured one, by 0.55 eV on average."}, "notes": ["The change that spin–orbit coupling makes to the gap is from HSE06 made self-consistent with it."], "structure": {"origin_choice": 2, "cell": {"a": 9.619}, "sites": [["K", "4b", 0, 0, 0], ["K", "8e", 0.4036, 0.4036, 0.4036], ["Sb", "12g", 0.0924, 0.75, 0.25], ["O", "12f", 0.6121, 0.25, 0.25], ["O", "24h", 0.0405, 0.0944, 0.7468]], "relaxed_in": "r²SCAN", "starting_structure": "a measured one from the Crystallography Open Database"}, "values": {"band_gap_eV": 3.88, "gap_type": "direct", "valence_top_at": "Γ", "conduction_bottom_at": "Γ", "least_direct_gap_eV": 3.88, "band_gap_with_spin_orbit_eV": 3.88, "least_direct_gap_with_spin_orbit_eV": 3.88}, "ground_state": {"method": "r²SCAN", "program": "dft", "energy_above_hull_meV_per_atom": 0, "band_gap_eV": 2.81, "band_gap_with_spin_orbit_eV": 2.82, "magnetic_order": "none"}, "run_times": {"this_property": ["HSE06 single point (60 atoms, 2×2×2 k-mesh): 27 s on 32 vCPUs (Intel Xeon).", "HSE06 single point (60 atoms, 4 k-points): 20 s on 16 vCPUs (Intel Xeon).", "HSE06+SOC single point (60 atoms, 4 k-points): 1.9 min on 32 vCPUs (Intel Xeon).", "Together these used 82 vCPU-minutes."]}}